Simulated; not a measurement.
{"formula": "BiCo4O8", "space_group": "C2/m", "property": "refractive index and optical absorption", "method": {"name": "r²SCAN+U by independent particles, moved to HSE06's gap, without excitons, local fields, phonons or spin–orbit coupling", "program": "dft", "known_error": "We have no test on magnets, and in our tests on 54 other crystals with direct gaps over 1.2 eV, it missed the refractive index measured below the gap by 3% on average."}, "notes": ["Spin–orbit coupling, which is left out, may change the gap and this spectrum.", "The onsets share the error of HSE06's gap. In our tests on 44 magnetic insulators of 3d metals, HSE06 missed the measured gap, mostly an edge of absorption, by 0.7 eV on average, and was usually too wide.", "Coordinates of k are in the reciprocal axes of the conventional cell.", "The remaining notes are on the crystal's structure and ground state.", "In our tests on oxides, the gap in r²SCAN with a U missed measured ones by 0.5 eV on average, and was about as often too wide as too narrow.", "r²SCAN+U can choose the wrong magnetic order, or give one to a crystal that really has none.", "With a U, an order of the d orbitals can distort a crystal far more than it really does."], "caution": "Some of these results are doubtful; see the notes after them.", "structure": {"cell": {"a": 9.718, "b": 5.641, "c": 6.44, "beta": 121.09}, "sites": [["Bi", "2a", 0, 0, 0], ["Co", "2c", 0, 0, 0.5], ["Co", "2d", 0, 0.5, 0.5], ["Co", "4f", 0.25, 0.25, 0.5], ["O", "4i", 0.2219, 0, 0.6711], ["O", "4i", 0.2695, 0, 0.3181], ["O", "8j", 0.0209, 0.2459, 0.3185]], "relaxed_in": "r²SCAN+U (U = 2.3 eV on Co)", "starting_structure": "a calculated one from the Alexandria database"}, "values": {"refractive_index_at_long_wavelengths": 2.56, "electronic_permittivity": 6.54, "refractive_index_at_589_nm": 2.88, "refractive_index_at_589_nm_by_polarisation": {"at 20° from c": 2.76, "along b": 2.78, "at 11° from a": 3.09}, "birefringence_at_long_wavelengths": 0.208, "birefringence_at_589_nm": 0.338, "abbe_number": null, "onset_of_direct_absorption_at_1_per_μm_eV": 2.29, "onset_above_band_gap_eV": 0.49, "onset_of_direct_absorption_at_10_per_μm_eV": 2.5, "direct_absorption_at_589_nm_per_μm": 0.33, "efficiency_of_an_ideal_solar_cell_0.5_μm_thick_by_direct_absorption_percent": 14.2}, "ground_state": {"method": "r²SCAN+U", "program": "dft", "energy_above_hull_meV_per_atom": 110, "magnetic_order": "ferromagnetic"}, "notes_on_the_results": {"notes": ["Every transition is moved up by 1.05 eV, which makes the least direct gap 2.00 eV, as in HSE06. The band gap in HSE06 is 1.80 eV, and without a phonon or the flip of a spin nothing is absorbed between the two.", "The transition across r²SCAN+U's least direct gap, at the zone-boundary point k = (1, 0, −0.5), is weak: its Kane energy 2|p|²/m is 0.05 eV, as a mean over polarisations. The first transition at that point whose mean Kane energy is 1 eV or more lies 0.71 eV higher.", "Some polarisation reaches 1 per μm at 2.14 eV, and at 2.36 eV all of them do, a spread of 0.22 eV. The first polarisation lies at 15° from a and the last along b, 90° apart.", "Up to 9 eV, the mean ε₂, smoothed by 0.1 eV, has peaks of 6.2 at 3.7 eV and 7.2 at 5.7 eV.", "Light of 589 nm lies above the direct gap, so the index there is the real part of a complex one, which we haven't tested and which can change fast with the wavelength. The mean index rises by 0.3134 from 656 to 486 nm, for an Abbe number of 6.0, which doesn't count, since the crystal absorbs at or near those wavelengths.", "Sunlight (AM1.5G) offers 19.6 mA/cm² above the band gap of 1.80 eV, of which a film 500 nm thick on a mirror, with no reflection at its front, absorbs 10.4 by direct transitions. With only the radiative loss of a perfect absorber with that gap, a film's efficiency would be 14.2%. That is as uncertain as the absorption near the edge.", "The shift exceeds the gap that it corrects, so the strength of the absorption near the edge is uncertain. Where that absorption is strong, the index is uncertain too, even at long wavelengths. In a magnet one shift for all transitions is crude, and those within an ion's own shell, which colour many such crystals, are missing. With Bi, spin–orbit coupling could lower the edge by anything from almost nothing to about 1.2 eV, and no value from this spectrum is corrected for that. If p, d or f levels of Bi form a band edge, spin–orbit coupling mixes them, which can brighten a weak or forbidden transition, though not one that parity forbids, and can shrink the spread between polarisations.", "The remaining notes are on the crystal's structure and ground state.", "The crystal's relaxation began in space group R-3m with 13 atoms in the primitive cell, and didn't keep that symmetry."]}, "run_times": {"this_property": ["HSE06 single point with band energies (13 atoms, 48 k-points, bands at 3 k-points, spin-polarised): 69 s on 16 vCPUs (AMD EPYC).", "r²SCAN+U single point with independent-particle optics, 2 runs (13 atoms, 288 k-points, spin-polarised): 1.9 min (1 k-point for the optics, 37 empty bands) and 8.3 min (56 empty bands, k·p interpolation between the k-points) on 16 vCPUs.", "Together these used 3.0 vCPU-hours."]}}